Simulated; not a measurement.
{"material": "amorphous SiO₂/largely crystalline HfO₂ with an oxide layer of 75% La and 25% Lu", "family": "dipole layers between amorphous silica and largely crystalline hafnia", "design": {"dopant": "Lu", "codopant": "La", "share": 75}, "added_cations_1e14_per_cm2": {"La": 5.44, "Lu": 1.81}, "method": "Learned potentials made this structure. NEP89 quenched the two films, and PET-MAD relaxed them, and then, with every mass set to 25 u, melted the middle of the stack at 5000 K, held it at 3200 K for 4.5 ps, cooled it to 1400 K in 9 ps and then to 100 K, and relaxed it. r²SCAN at 500 eV (PAW, Γ point, dipole correction) then relaxed it for up to 12 steps, towards 0.12 eV/Å. Atoms tagged 0 stayed where the potentials put them, and those tagged 2 moved as one body. The undoped stacks' and crystalline oxides' values were calculated beforehand in the DFT code, with the same PAW files. A threshold shift is the vacuum step of a blank, which is the same stack with a layer of HfO₂, less this stack's.", "check_against_measurements": "This method missed its check: for six elements, differences between mean shifts were 0.32 V off, where 0.25 was allowed and predicting no change gives 0.44. That supports a large change's direction, and not its size. The other quantities are unchecked. No measured shift was compared for Lu.", "limits": "There is no silicon channel, gate metal or fixed charge, and the layer was put at the interface by hand. The potentials have no explicit long-range electrostatics. PET-MAD's energies favour large dipoles more than r²SCAN's do, so it probably exaggerates differences between layers. The slab's free faces can set its gap. The melt's height is fixed by an assumed volume for each oxide, which the added thickness mostly repeats.", "note": "This is one small glass. Its step scatters from glass to glass by 0.6 to 1.2 V, depending on the layer, so only the mean of many is a prediction. A state's shares are as the DFT code divides it among the atoms, and another division would give other shares.", "zero_of_the_shifts": "The blank only adds HfO₂ to HfO₂, which should shift nothing, yet its vacuum step lies 0.26 ± 0.05 V from that of the stack with no layer, for an unknown cause. So the zero of these shifts is unsure by about that much, and those from the blank were mostly more negative than the measured ones.", "threshold_shift_of_all_cells_V": {"mean": -0.518, "standard_error": 0.065, "cells": 128, "mean_from_the_stack_with_no_layer": -0.254}, "r2SCAN": {"vacuum_step_hafnia_less_silica_eV": -1.534, "slab_gap_eV": 3.834, "highest_filled_state_shares": {"O": 0.94, "Si": 0.01, "Hf": 0.02, "La": 0.02, "Lu": 0.01}, "lowest_empty_state_shares": {"O": 0.4, "Si": 0.0, "Hf": 0.6, "La": 0.0, "Lu": 0.0}, "threshold_shift_V": -0.306, "largest_force_left_eV_per_angstrom": 0.36, "dopants": {"La": {"effective_coordination_number": 4.86, "oxygen_bond_angstrom": 2.387, "share_of_its_oxygens_on_Si": 0.43, "share_of_its_oxygens_on_Hf": 0.57}, "Lu": {"effective_coordination_number": 4.6, "oxygen_bond_angstrom": 2.187, "share_of_its_oxygens_on_Si": 0.22, "share_of_its_oxygens_on_Hf": 0.67}}, "Si_O_Si_bridges": 41, "oxygens_on_one_Si": 14, "O_O_bonds": 0}, "structure_from_the_learned_potentials": {"cell_angstrom": [10.5, 10.5, 30.0], "elements": "O Si O Si O O Si Si O Si O Si O O O O Si O O O O Si Si O O O Si O O O O O Si O O O O Si O O O O Si O O Si Si Si O O O Si O O Si O O O O O O Si Si O O O O O Si Si Si Si O Hf O O Hf O O O Hf Hf O O O Hf O Hf O Hf O O Hf O O O O Hf O O O O O Hf Hf O O Hf Hf O O Hf Hf O Hf O O Hf O O O O O O O O Hf O Hf O Hf O O O O O O Hf O O O Hf Hf Hf La O La O O O La O O O La O La Lu La O Lu O O O", "tags": "00111000011111000101011110011001010101110110101111110011011000000000001111222222211212111121222212111111212122222222212111122221112212121111211111111111111111111111", "positions_angstrom": [[10.264, 2.8, 5.665], [2.263, 7.018, 7.209], [5.298, 4.929, 12.426], [6.074, 8.9, 12.578], [3.794, 6.639, 11.096], [3.798, 2.827, 8.454], [10.419, 5.594, 7.705], [8.931, 3.667, 6.174], [3.517, 6.931, 6.206], [1.813, 2.915, 16.267], [10.109, 4.6, 11.97], [3.705, 2.314, 10.007], [8.751, 6.442, 10.804], [4.912, 1.238, 10.359], [2.628, 7.058, 8.79], [5.298, 7.05, 8.03], [6.586, 6.3, 8.622], [6.119, 7.354, 12.147], [7.691, 7.498, 8.687], [4.178, 9.037, 10.099], [1.378, 5.684, 7.026], [7.413, 8.286, 15.347], [3.678, 10.396, 13.773], [9.324, 2.569, 10.24], [0.582, 10.485, 11.389], [4.754, 1.205, 6.513], [3.985, 2.627, 6.85], [6.414, 9.811, 11.24], [8.932, 7.703, 15.326], [5.816, 10.239, 8.483], [1.142, 0.468, 6.295], [4.55, 9.244, 12.974], [9.658, 3.0, 8.735], [2.776, 0.779, 12.725], [2.437, 2.69, 6.301], [0.884, 2.485, 12.014], [10.167, 6.987, 8.481], [9.234, 5.955, 12.316], [3.538, 3.462, 11.083], [4.135, 5.688, 14.621], [7.506, 3.908, 5.387], [1.732, 8.346, 10.759], [5.329, 10.208, 10.05], [3.308, 9.922, 7.605], [1.309, 7.179, 15.593], [5.055, 7.336, 6.443], [0.624, 9.401, 10.167], [9.053, 7.428, 9.584], [6.136, 5.733, 10.054], [8.795, 2.43, 12.754], [9.609, 8.839, 10.133], [5.344, 6.136, 11.387], [1.452, 8.335, 6.701], [1.031, 9.946, 8.702], [3.132, 7.794, 10.144], [2.393, 1.333, 10.15], [5.306, 8.948, 6.219], [0.73, 1.707, 16.471], [3.277, 2.604, 17.024], [5.923, 6.235, 5.577], [10.247, 4.506, 8.887], [1.723, 9.815, 7.28], [6.281, 4.722, 6.149], [6.855, 5.044, 7.638], [4.933, 3.802, 6.22], [8.547, 2.899, 7.556], [9.44, 5.187, 6.483], [0.447, 2.175, 8.15], [0.943, 2.064, 6.58], [4.836, 10.209, 7.178], [1.698, 1.162, 11.587], [9.847, 3.021, 11.746], [4.046, 5.403, 20.942], [0.597, 9.412, 19.139], [0.601, 6.428, 24.549], [0.596, 8.87, 24.611], [9.351, 2.482, 24.188], [2.347, 6.477, 22.59], [4.096, 6.427, 24.548], [2.348, 1.23, 22.607], [2.347, 7.723, 24.18], [0.507, 4.32, 18.96], [6.142, 2.696, 18.701], [9.347, 9.202, 22.798], [4.781, 0.789, 14.541], [5.85, 2.482, 24.188], [4.098, 0.014, 20.946], [5.864, 1.414, 20.451], [7.418, 7.768, 20.281], [2.342, 6.802, 20.422], [5.844, 6.481, 22.59], [0.589, 7.973, 20.707], [0.6, 5.064, 23.072], [2.348, 3.948, 22.791], [7.599, 8.87, 24.613], [0.598, 3.626, 24.607], [7.644, 0.073, 20.876], [9.348, 7.726, 24.181], [7.685, 5.286, 20.942], [4.331, 7.796, 20.108], [6.35, 3.517, 14.96], [9.254, 5.51, 18.721], [4.181, 2.517, 20.484], [9.337, 6.78, 20.424], [4.098, 10.316, 23.089], [0.534, 0.33, 20.877], [9.351, 6.478, 22.594], [7.618, 4.011, 19.323], [7.599, 10.318, 23.091], [5.85, 3.952, 22.793], [7.599, 1.184, 24.566], [2.349, 2.48, 24.189], [0.598, 10.316, 23.089], [9.352, 3.948, 22.789], [7.602, 5.064, 23.07], [0.602, 1.183, 24.565], [4.096, 8.868, 24.609], [9.19, 1.378, 20.501], [4.099, 1.182, 24.564], [5.766, 0.031, 18.95], [6.059, 5.363, 18.894], [7.351, 9.223, 16.683], [7.522, 2.62, 20.816], [5.849, 9.206, 22.801], [7.602, 3.627, 24.603], [5.849, 1.234, 22.607], [5.847, 7.724, 24.18], [10.29, 7.036, 12.84], [6.176, 5.298, 14.24], [9.491, 8.07, 18.818], [4.098, 5.064, 23.072], [2.347, 9.203, 22.798], [9.467, 0.101, 14.667], [9.349, 1.229, 22.608], [2.221, 8.194, 18.79], [7.596, 6.43, 24.544], [1.055, 4.165, 17.058], [2.479, 1.401, 20.567], [9.438, 2.958, 19.217], [1.685, 2.966, 19.745], [4.098, 3.625, 24.605], [9.648, 0.57, 16.542], [3.895, 9.447, 19.0], [5.84, 6.519, 20.505], [2.797, 4.471, 13.028], [2.18, 5.61, 18.88], [0.361, 8.815, 14.036], [7.066, 9.16, 13.875], [2.308, 0.225, 18.956], [4.333, 9.404, 17.11], [3.983, 4.067, 18.755], [6.317, 7.09, 15.363], [0.211, 9.338, 17.047], [0.492, 5.391, 20.855], [5.382, 1.209, 16.75], [7.984, 5.606, 13.278], [7.411, 1.524, 14.111], [7.639, 9.352, 18.845], [3.509, 7.578, 15.8], [7.815, 1.449, 16.424], [10.204, 7.195, 16.877], [9.347, 0.235, 18.805], [2.646, 9.469, 14.599], [2.086, 3.285, 14.732]]}, "structure_after_r2SCAN": {"cell_angstrom": [10.5, 10.5, 30.0], "elements": "O Si O Si O O Si Si O Si O Si O O O O Si O O O O Si Si O O O Si O O O O O Si O O O O Si O O O O Si O O Si Si Si O O O Si O O Si O O O O O O Si Si O O O O O Si Si Si Si O Hf O O Hf O O O Hf Hf O O O Hf O Hf O Hf O O Hf O O O O Hf O O O O O Hf Hf O O Hf Hf O O Hf Hf O Hf O O Hf O O O O O O O O Hf O Hf O Hf O O O O O O Hf O O O Hf Hf Hf La O La O O O La O O O La O La Lu La O Lu O O O", "tags": "00111000011111000101011110011001010101110110101111110011011000000000001111222222211212111121222212111111212122222222212111122221112212121111211111111111111111111111", "positions_angstrom": [[10.264, 2.8, 5.665], [2.263, 7.018, 7.209], [5.245, 4.866, 12.336], [5.945, 8.891, 12.554], [3.726, 6.621, 11.072], [3.798, 2.827, 8.454], [10.419, 5.594, 7.705], [8.931, 3.667, 6.174], [3.517, 6.931, 6.206], [1.299, 3.487, 16.142], [10.048, 4.646, 11.98], [3.604, 2.341, 9.984], [8.706, 6.463, 10.802], [4.785, 1.239, 10.346], [2.628, 7.058, 8.79], [5.298, 7.05, 8.03], [6.586, 6.3, 8.622], [5.979, 7.353, 12.117], [7.691, 7.498, 8.687], [4.127, 9.042, 10.095], [1.378, 5.684, 7.026], [7.28, 8.333, 15.305], [3.568, 10.566, 13.646], [9.278, 2.586, 10.23], [0.552, 10.493, 11.373], [4.754, 1.205, 6.513], [3.985, 2.627, 6.85], [6.295, 9.851, 11.263], [8.835, 7.882, 15.392], [5.816, 10.239, 8.483], [1.142, 0.468, 6.295], [4.441, 9.256, 13.056], [9.658, 3.0, 8.735], [2.812, 0.944, 12.518], [2.437, 2.69, 6.301], [0.736, 2.486, 12.029], [10.167, 6.987, 8.481], [9.149, 5.993, 12.334], [3.401, 3.508, 11.024], [3.994, 5.861, 14.359], [7.506, 3.908, 5.387], [1.682, 8.331, 10.756], [5.254, 10.233, 10.028], [3.308, 9.922, 7.605], [1.222, 7.602, 15.564], [5.055, 7.336, 6.443], [0.596, 9.402, 10.156], [9.047, 7.426, 9.579], [6.113, 5.724, 10.036], [8.574, 2.561, 12.695], [9.58, 8.855, 10.112], [5.275, 6.098, 11.34], [1.452, 8.335, 6.701], [1.031, 9.946, 8.702], [3.087, 7.8, 10.139], [2.248, 1.42, 10.049], [5.306, 8.948, 6.219], [0.308, 2.21, 16.353], [2.779, 3.247, 16.876], [5.923, 6.235, 5.577], [10.247, 4.506, 8.887], [1.723, 9.815, 7.28], [6.281, 4.722, 6.149], [6.855, 5.044, 7.638], [4.933, 3.802, 6.22], [8.547, 2.899, 7.556], [9.44, 5.187, 6.483], [0.447, 2.175, 8.15], [0.943, 2.064, 6.58], [4.836, 10.209, 7.178], [1.6, 1.241, 11.503], [9.72, 3.073, 11.752], [3.407, 5.976, 20.802], [0.033, 9.949, 19.113], [-0.013, 7.019, 24.413], [-0.018, 9.46, 24.475], [8.737, 3.072, 24.052], [1.733, 7.068, 22.454], [3.482, 7.017, 24.411], [1.734, 1.82, 22.47], [1.733, 8.314, 24.043], [-0.113, 4.806, 18.861], [5.585, 3.283, 18.532], [8.733, 9.793, 22.661], [4.664, 0.958, 14.406], [5.236, 3.072, 24.052], [3.542, 0.582, 20.814], [5.279, 1.943, 20.272], [6.818, 8.33, 20.063], [1.718, 7.354, 20.316], [5.23, 7.072, 22.454], [-0.02, 8.531, 20.682], [-0.014, 5.655, 22.936], [1.734, 4.538, 22.655], [6.985, 9.46, 24.476], [-0.016, 4.217, 24.471], [7.032, 0.629, 20.729], [8.734, 8.316, 24.045], [7.061, 5.868, 20.831], [3.723, 8.376, 20.05], [5.978, 3.616, 15.012], [8.647, 6.001, 18.666], [3.609, 3.062, 20.333], [8.731, 7.331, 20.295], [3.484, 10.907, 22.952], [-0.052, 0.905, 20.76], [8.737, 7.068, 22.458], [7.033, 4.59, 19.222], [6.985, 10.908, 22.955], [5.236, 4.543, 22.657], [6.985, 1.775, 24.429], [1.735, 3.07, 24.053], [-0.016, 10.907, 22.953], [8.738, 4.538, 22.653], [6.988, 5.654, 22.934], [-0.012, 1.773, 24.429], [3.482, 9.459, 24.473], [8.574, 1.893, 20.355], [3.485, 1.773, 24.428], [5.192, 0.603, 18.723], [5.434, 5.928, 18.788], [6.973, 9.334, 16.524], [6.917, 3.176, 20.683], [5.235, 9.797, 22.665], [6.988, 4.217, 24.467], [5.235, 1.824, 22.47], [5.233, 8.315, 24.043], [10.18, 7.1, 12.857], [6.008, 5.362, 14.158], [8.995, 8.572, 18.701], [3.484, 5.654, 22.936], [1.733, 9.793, 22.662], [9.222, 0.327, 14.567], [8.735, 1.819, 22.472], [1.611, 8.724, 18.765], [6.982, 7.02, 24.407], [0.454, 4.682, 16.942], [1.92, 1.923, 20.418], [8.828, 3.46, 19.092], [1.141, 3.52, 19.619], [3.484, 4.216, 24.469], [9.353, 0.941, 16.421], [3.352, 9.933, 18.812], [5.241, 7.115, 20.372], [2.56, 4.674, 12.834], [1.448, 6.219, 18.712], [0.148, 8.998, 13.982], [6.994, 9.153, 13.787], [1.767, 0.75, 18.812], [3.944, 9.444, 17.065], [3.355, 4.647, 18.69], [6.226, 7.103, 15.271], [-0.129, 9.791, 16.999], [-0.109, 5.924, 20.744], [5.034, 2.075, 16.5], [7.868, 5.646, 13.25], [7.21, 1.4, 13.916], [7.083, 9.848, 18.555], [3.48, 7.876, 15.469], [7.437, 1.592, 16.239], [10.232, 7.575, 16.965], [8.812, 0.737, 18.651], [2.424, 9.787, 14.444], [1.57, 3.821, 14.604]]}, "run_times": ["melt and quench of 2 cells with the learned potential PET-MAD, 64 runs (164 atoms): 2,238 to 6,788 s each on 4 vCPUs (AMD EPYC, Intel Xeon).", "r²SCAN relaxation, 128 runs (164 atoms): 142 to 1,430 s each on 16 vCPUs (AMD EPYC, Intel Xeon).", "HSE06 single point, 4 runs (164 atoms): 454 to 847 s each on 16 vCPUs (AMD EPYC, Intel Xeon)."]}